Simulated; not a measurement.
{"formula": "Nb4Co5Bi5", "space_group": "I-4", "property": "orbital make-up of the electronic states", "method": {"name": "r²SCAN, with Löwdin's projections of the states", "program": "our DFT code", "known_error": "In our tests on 61 crystals, our DFT code and VASP agreed within 0.05 eV on a centre and 1 point on a share nine times in ten, but another choice of orbitals often changes a share by 10 to 60% of itself, and typically moves a centre by 0.1 eV, or by 0.3 for an early metal's d and 0.7 for a metal's p."}, "notes": ["Our DFT code projects the states on free atoms' orbitals, made orthogonal by Löwdin's method, and our own script averages over energy, so counts and shares are approximate.", "A shell's centre is the mean energy of the middle 80% of its filled states, over all its element's atoms, and its marks are the means around their 10% and 90% points. Its count includes its share of the bonds, so a formally empty shell has one too.", "Energies are from the valence-band top, and states are counted down to −12 eV, or −17 for Nb 4d, Bi 6s and Bi 6p. A shell may have gaps between its marks, so its centre is a mean and needn't be a level. Weight in a distant band can pull a mark far out, and the centre too.", "The shares of the highest filled and the lowest empty state are means over any states that are degenerate with them. Those within 0.3 eV can differ, since a flatter band nearby can outweigh that state.", "The rest of the states lies in shells that aren't named, such as most elements' outer s, or in no orbital, as between the atoms. Most metals' empty p shells aren't projected on, so their neighbours' counts and shares take in part of that weight.", "These states are calculated without spin–orbit coupling, which would split Bi 6p.", "The remaining notes are on the crystal's structure and ground state.", "r²SCAN puts the magnetic metals Cr, Fe and Co too low in energy beside many of their compounds, so one that has been made can seem unstable, most of all where that element is among its competing phases."], "caution": "The crystal's structure or ground state is in some doubt; see the notes after the results.", "values": {"filled_shells": {"Nb 4d": {"electrons_per_atom": 4.3, "centre_eV": -2.1, "lower_mark_eV": -5.1, "upper_mark_eV": -0.5}, "Co 3d": {"electrons_per_atom": 8.0, "centre_eV": -1.43, "lower_mark_eV": -3.0, "upper_mark_eV": -0.5}, "Bi 6s": {"electrons_per_atom": 1.6, "centre_eV": -11.3, "lower_mark_eV": -11.9, "upper_mark_eV": -8.3}, "Bi 6p": {"electrons_per_atom": 3.5, "centre_eV": -3.18, "lower_mark_eV": -5.0, "upper_mark_eV": -0.8}}, "shares_within_0.3_eV_of_the_valence_band_top_percent": {"Co 3d": 56, "Nb 4d": 22, "Bi 6p": 16, "Bi 6s": 1, "the rest": 6}, "shares_within_0.3_eV_of_the_conduction_band_bottom_percent": {"Nb 4d": 43, "Co 3d": 42, "Bi 6p": 10, "Bi 6s": 2, "the rest": 3}, "shares_of_the_highest_filled_state_percent": {"Co 3d": 51, "Nb 4d": 27, "Bi 6p": 15, "the rest": 6}, "shares_of_the_lowest_empty_state_percent": {"Co 3d": 54, "Nb 4d": 28, "Bi 6p": 12, "Bi 6s": 3, "the rest": 2}}, "structure": {"cell": {"a": 9.466, "c": 6.047}, "sites": [["Nb", "8g", 0.0947, 0.198, 0.2582], ["Co", "2a", 0, 0, 0], ["Co", "8g", 0.1074, 0.7162, 0.4715], ["Bi", "2c", 0, 0.5, 0.25], ["Bi", "8g", 0.0888, 0.2226, 0.7603]], "relaxed_in": "r²SCAN", "starting_structure": "a calculated one from the Open Quantum Materials Database"}, "ground_state": {"method": "r²SCAN", "program": "our DFT code", "energy_above_hull_meV_per_atom": 67, "magnetic_order": "none"}, "notes_on_the_results": {"notes": ["The remaining notes are on the crystal's structure and ground state.", "Spin–orbit coupling narrows the gap in r²SCAN little, if at all. In our tests on such compounds of Pb, Bi or Po, that gap was typically 20 to 30% narrower than HSE06's, which may itself be too wide."]}, "run_times": {"this_property": ["Our DFT code, r²SCAN single point with density of states (14 atoms, 5×5×5 k-mesh, 11×11×11 k-mesh for the density of states): 85 s on 16 vCPUs (AMD EPYC)."]}}